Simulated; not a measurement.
{"material": "amorphous SiO₂/largely crystalline HfO₂ with an oxide layer of 75% Sr and 25% Mo", "family": "dipole layers between amorphous silica and largely crystalline hafnia", "design": {"dopant": "Sr", "codopant": "Mo", "share": 25}, "added_cations_1e14_per_cm2": {"Mo": 1.81, "Sr": 5.44}, "method": "Learned potentials made this structure. NEP89 quenched the two films, and PET-MAD relaxed them, and then, with every mass set to 25 u, melted the middle of the stack at 5000 K, held it at 3200 K for 4.5 ps, cooled it to 1400 K in 9 ps and then to 100 K, and relaxed it. r²SCAN at 500 eV (PAW, Γ point, dipole correction) then relaxed it for up to 12 steps, towards 0.12 eV/Å. Atoms tagged 0 stayed where the potentials put them, and those tagged 2 moved as one body. The undoped stacks' and crystalline oxides' values were calculated beforehand in the DFT code, with the same PAW files. A threshold shift is the vacuum step of a blank, which is the same stack with a layer of HfO₂, less this stack's.", "check_against_measurements": "This method missed its check: for six elements, differences between mean shifts were 0.32 V off, where 0.25 was allowed and predicting no change gives 0.44. That supports a large change's direction, and not its size. The other quantities are unchecked. No measured shift was compared for Mo. Measured with Sr alone, in other stacks: the most negative of five caps of unknown dose (Kirsch et al., Applied Physics Letters, 2008), whose shifts were 0.25 to 0.6 V in size (Sivasubramani et al., VLSI Symposium 2007).", "limits": "There is no silicon channel, gate metal or fixed charge, and the layer was put at the interface by hand. The potentials have no explicit long-range electrostatics. PET-MAD's energies favour large dipoles more than r²SCAN's do, so it probably exaggerates differences between layers. The slab's free faces can set its gap. The melt's height is fixed by an assumed volume for each oxide, which the added thickness mostly repeats.", "note": "This is one small glass. Its step scatters from glass to glass by 0.6 to 1.2 V, depending on the layer, so only the mean of many is a prediction. A state's shares are as the DFT code divides it among the atoms, and another division would give other shares.", "zero_of_the_shifts": "The blank only adds HfO₂ to HfO₂, which should shift nothing, yet its vacuum step lies 0.26 ± 0.05 V from that of the stack with no layer, for an unknown cause. So the zero of these shifts is unsure by about that much, and those from the blank were mostly more negative than the measured ones.", "threshold_shift_of_all_cells_V": {"mean": -0.851, "standard_error": 0.081, "cells": 127, "mean_from_the_stack_with_no_layer": -0.588}, "r2SCAN": {"vacuum_step_hafnia_less_silica_eV": -0.175, "slab_gap_eV": 3.049, "highest_filled_state_shares": {"O": 0.95, "Si": 0.0, "Hf": 0.04, "Sr": 0.01, "Mo": 0.0}, "lowest_empty_state_shares": {"O": 0.42, "Si": 0.01, "Hf": 0.0, "Sr": 0.01, "Mo": 0.56}, "threshold_shift_V": -1.418, "largest_force_left_eV_per_angstrom": 0.104, "dopants": {"Mo": {"effective_coordination_number": 3.94, "oxygen_bond_angstrom": 1.796, "share_of_its_oxygens_on_Si": 0.2, "share_of_its_oxygens_on_Hf": 0.2}, "Sr": {"effective_coordination_number": 4.94, "oxygen_bond_angstrom": 2.498, "share_of_its_oxygens_on_Si": 0.19, "share_of_its_oxygens_on_Hf": 0.58}}, "Si_O_Si_bridges": 46, "oxygens_on_one_Si": 4, "O_O_bonds": 0}, "structure_from_the_learned_potentials": {"cell_angstrom": [10.5, 10.5, 30.0], "elements": "O O O Si O O Si O O Si Si Si O O Si Si O Si O Si O Si Si Si O O Si O Si O O O Si Si O O Si O O Si O O Si O O O O O O O O O O Si O Si Si O O Si O O O O O O O O Si O O O O O O O Hf Hf Hf Hf Hf Hf O Hf O Hf O O O O Hf O Hf O O O Hf O O Hf O O O O O O Hf Hf O O O O Hf Hf O O O O O O O O O O Hf O O O O O Hf Hf Hf Hf O Hf O Hf O O O O O Hf Sr O O Mo Sr O Sr O Sr O Sr O O Mo O O O Sr O O", "tags": "10010000100000111011110111110010001010000100001011110011000110000111010121122221211111121222112222112211111121212121211121222121221122221212122111111111111111111111", "positions_angstrom": [[1.282, 10.255, 12.868], [1.394, 6.51, 7.68], [8.62, 4.161, 5.423], [0.463, 6.462, 11.173], [8.257, 10.079, 8.962], [5.277, 7.773, 5.894], [3.845, 8.242, 6.462], [9.301, 0.424, 6.861], [4.936, 8.321, 10.436], [4.896, 7.31, 9.173], [1.675, 0.043, 9.048], [8.517, 4.153, 8.551], [9.757, 8.275, 7.594], [2.667, 0.768, 8.011], [8.377, 10.08, 10.616], [6.991, 2.37, 11.352], [1.255, 4.806, 18.999], [6.628, 7.547, 6.748], [4.305, 5.916, 9.845], [2.644, 0.112, 12.07], [4.031, 2.193, 10.16], [7.214, 8.572, 13.062], [4.367, 3.67, 6.465], [4.498, 8.154, 11.989], [9.93, 9.872, 11.105], [10.256, 3.009, 11.424], [9.238, 4.181, 11.337], [0.851, 7.761, 12.068], [2.022, 5.938, 6.297], [6.277, 7.185, 8.315], [7.58, 8.947, 11.484], [3.202, 4.806, 6.331], [3.911, 0.792, 7.001], [8.727, 9.536, 7.512], [6.505, 2.652, 9.822], [3.847, 7.892, 8.066], [0.13, 9.16, 12.421], [3.892, 2.138, 6.042], [4.679, 3.568, 8.055], [0.535, 7.675, 8.4], [0.061, 2.708, 6.591], [5.631, 2.264, 12.254], [7.195, 4.681, 6.093], [7.486, 8.92, 6.68], [1.434, 8.998, 8.644], [0.747, 5.16, 5.581], [4.988, 1.722, 15.514], [3.81, 9.864, 6.22], [10.442, 7.05, 9.77], [7.879, 1.01, 11.286], [5.735, 7.858, 12.942], [3.102, 1.606, 12.507], [7.202, 4.192, 7.631], [10.064, 4.243, 6.242], [9.841, 5.591, 11.959], [3.376, 5.576, 11.144], [5.148, 2.332, 8.983], [7.341, 6.294, 6.032], [0.371, 0.977, 8.847], [4.116, 2.589, 11.722], [2.31, 0.037, 10.514], [2.702, 7.331, 5.708], [9.688, 4.899, 7.694], [8.979, 2.593, 8.667], [5.714, 4.137, 5.615], [1.794, 5.567, 10.877], [3.806, 4.186, 11.896], [8.495, 4.783, 10.001], [9.943, 1.676, 7.716], [3.607, 6.789, 12.229], [5.21, 1.019, 7.996], [3.74, 9.492, 12.464], [9.959, 0.969, 24.577], [2.958, 9.88, 20.909], [8.091, 9.62, 18.848], [1.21, 3.362, 22.561], [2.962, 4.78, 23.043], [1.21, 2.117, 24.149], [8.216, 7.362, 24.152], [9.929, 5.973, 19.339], [6.462, 4.781, 23.042], [8.372, 3.295, 20.379], [6.41, 9.472, 20.837], [8.381, 8.543, 20.46], [0.828, 7.368, 18.648], [3.082, 0.632, 19.115], [9.448, 8.82, 16.333], [8.221, 8.611, 22.57], [8.566, 4.428, 18.795], [1.212, 5.89, 22.762], [9.963, 10.026, 23.055], [1.213, 8.611, 22.569], [1.203, 3.419, 20.452], [10.073, 7.308, 20.85], [9.966, 8.658, 24.532], [2.961, 8.66, 24.525], [8.211, 2.115, 24.147], [2.96, 3.412, 24.518], [7.952, 2.259, 14.623], [6.728, 0.926, 15.233], [9.96, 3.411, 24.523], [4.711, 0.641, 22.759], [9.957, 9.829, 20.898], [5.44, 4.525, 16.026], [4.926, 6.902, 19.375], [7.443, 1.647, 19.92], [4.534, 8.464, 20.451], [2.951, 6.084, 18.878], [4.713, 5.894, 22.754], [3.088, 6.844, 17.076], [6.459, 3.411, 24.513], [4.604, 9.774, 18.839], [2.959, 10.028, 23.052], [6.48, 0.279, 18.941], [2.966, 6.217, 24.571], [6.422, 4.243, 20.791], [8.213, 0.638, 22.763], [9.998, 4.654, 20.979], [2.819, 2.145, 20.382], [3.058, 4.64, 20.931], [2.961, 0.971, 24.574], [2.741, 7.395, 20.448], [1.209, 0.639, 22.764], [4.709, 3.368, 22.559], [6.461, 10.029, 23.051], [0.034, 2.913, 17.231], [6.463, 6.218, 24.57], [7.977, 7.293, 13.745], [8.217, 3.362, 22.561], [8.214, 5.891, 22.759], [4.383, 3.006, 16.919], [4.602, 3.424, 20.347], [4.71, 2.117, 24.143], [4.714, 7.364, 24.149], [9.962, 6.216, 24.575], [9.963, 4.777, 23.047], [4.262, 4.402, 18.589], [1.213, 7.363, 24.154], [1.412, 10.034, 18.788], [6.464, 8.66, 24.523], [0.719, 3.101, 14.562], [4.712, 8.616, 22.567], [6.459, 0.971, 24.572], [1.107, 8.627, 20.353], [9.715, 0.721, 18.217], [10.18, 2.252, 20.057], [7.809, 3.604, 12.072], [9.374, 7.568, 15.143], [6.55, 5.693, 18.105], [2.709, 1.672, 17.417], [3.322, 5.724, 15.055], [0.549, 7.06, 14.973], [7.371, 4.569, 14.55], [0.813, 0.688, 15.853], [9.908, 1.568, 13.322], [6.993, 9.857, 13.999], [8.174, 6.99, 19.24], [1.234, 2.416, 16.108], [7.148, 0.731, 17.111], [8.56, 6.223, 15.995], [4.948, 1.912, 18.855], [1.517, 8.72, 16.735], [2.737, 3.718, 16.047], [9.638, 9.13, 13.654]]}, "structure_after_r2SCAN": {"cell_angstrom": [10.5, 10.5, 30.0], "elements": "O O O Si O O Si O O Si Si Si O O Si Si O Si O Si O Si Si Si O O Si O Si O O O Si Si O O Si O O Si O O Si O O O O O O O O O O Si O Si Si O O Si O O O O O O O O Si O O O O O O O Hf Hf Hf Hf Hf Hf O Hf O Hf O O O O Hf O Hf O O O Hf O O Hf O O O O O O Hf Hf O O O O Hf Hf O O O O O O O O O O Hf O O O O O Hf Hf Hf Hf O Hf O Hf O O O O O Hf Sr O O Mo Sr O Sr O Sr O Sr O O Mo O O O Sr O O", "tags": "10010000100000111011110111110010001010000100001011110011000110000111010121122221211111121222112222112211111121212121211121222121221122221212122111111111111111111111", "positions_angstrom": [[1.368, 10.331, 12.849], [1.394, 6.51, 7.68], [8.62, 4.161, 5.423], [0.445, 6.556, 11.25], [8.257, 10.079, 8.962], [5.277, 7.773, 5.894], [3.845, 8.242, 6.462], [9.301, 0.424, 6.861], [5.04, 8.338, 10.42], [4.896, 7.31, 9.173], [1.675, 0.043, 9.048], [8.517, 4.153, 8.551], [9.757, 8.275, 7.594], [2.667, 0.768, 8.011], [8.434, 10.165, 10.609], [7.041, 2.432, 11.312], [1.53, 5.705, 18.779], [6.628, 7.547, 6.748], [4.267, 5.957, 9.854], [2.719, 0.164, 12.036], [4.052, 2.205, 10.168], [7.299, 8.873, 13.162], [4.367, 3.67, 6.465], [4.644, 8.236, 11.985], [10.014, 9.948, 10.986], [10.296, 3.151, 11.356], [9.222, 4.273, 11.313], [0.734, 7.878, 12.139], [2.022, 5.938, 6.297], [6.277, 7.185, 8.315], [7.655, 9.073, 11.543], [3.202, 4.806, 6.331], [3.911, 0.792, 7.001], [8.727, 9.536, 7.512], [6.515, 2.682, 9.785], [3.847, 7.892, 8.066], [0.131, 9.352, 12.381], [3.892, 2.138, 6.042], [4.679, 3.568, 8.055], [0.535, 7.675, 8.4], [0.061, 2.708, 6.591], [5.691, 2.255, 12.223], [7.195, 4.681, 6.093], [7.486, 8.92, 6.68], [1.434, 8.998, 8.644], [0.747, 5.16, 5.581], [5.232, 2.536, 15.224], [3.81, 9.864, 6.22], [10.485, 7.066, 9.79], [7.956, 1.104, 11.224], [5.845, 8.047, 13.022], [3.145, 1.659, 12.5], [7.202, 4.192, 7.631], [10.064, 4.243, 6.242], [9.779, 5.687, 11.982], [3.412, 5.642, 11.215], [5.148, 2.332, 8.983], [7.341, 6.294, 6.032], [0.371, 0.977, 8.847], [4.18, 2.638, 11.724], [2.355, 0.049, 10.491], [2.702, 7.331, 5.708], [9.688, 4.899, 7.694], [8.979, 2.593, 8.667], [5.714, 4.137, 5.615], [1.819, 5.707, 11.043], [3.87, 4.226, 11.87], [8.506, 4.863, 9.957], [9.943, 1.676, 7.716], [3.781, 6.86, 12.264], [5.21, 1.019, 7.996], [3.832, 9.562, 12.418], [10.239, 1.928, 24.383], [3.234, 10.816, 20.724], [8.395, 10.498, 18.669], [1.489, 4.322, 22.367], [3.242, 5.739, 22.848], [1.489, 3.076, 23.955], [8.495, 8.321, 23.958], [10.21, 6.896, 19.1], [6.741, 5.74, 22.848], [8.67, 4.206, 20.18], [6.689, 10.426, 20.643], [8.672, 9.448, 20.292], [1.161, 8.264, 18.437], [3.371, 1.522, 18.953], [9.741, 9.707, 16.271], [8.501, 9.57, 22.376], [8.899, 5.301, 18.582], [1.491, 6.849, 22.568], [10.242, 10.985, 22.861], [1.493, 9.571, 22.375], [1.483, 4.367, 20.27], [10.383, 8.239, 20.619], [10.245, 9.617, 24.338], [3.241, 9.619, 24.331], [8.49, 3.074, 23.953], [3.239, 4.371, 24.323], [8.302, 2.65, 14.534], [6.844, 1.489, 14.977], [10.24, 4.37, 24.328], [4.99, 1.601, 22.564], [10.244, 10.768, 20.696], [5.964, 5.207, 15.984], [5.196, 7.764, 19.267], [7.848, 2.586, 19.472], [4.806, 9.362, 20.278], [3.213, 6.987, 18.717], [4.992, 6.853, 22.56], [3.476, 7.716, 16.903], [6.738, 4.37, 24.319], [4.857, 10.638, 18.659], [3.239, 10.987, 22.857], [6.759, 1.118, 18.771], [3.246, 7.176, 24.376], [6.703, 5.128, 20.544], [8.493, 1.597, 22.569], [10.275, 5.607, 20.77], [3.086, 3.083, 20.168], [3.334, 5.595, 20.721], [3.24, 1.931, 24.379], [3.015, 8.329, 20.266], [1.488, 1.599, 22.57], [4.988, 4.327, 22.365], [6.74, 10.988, 22.856], [0.441, 3.706, 16.993], [6.742, 7.177, 24.376], [8.094, 7.716, 14.015], [8.496, 4.321, 22.367], [8.493, 6.85, 22.564], [4.747, 3.736, 16.756], [4.849, 4.353, 20.146], [4.989, 3.076, 23.949], [4.994, 8.323, 23.954], [10.241, 7.175, 24.38], [10.242, 5.736, 22.853], [4.484, 5.26, 18.367], [1.492, 8.322, 23.959], [1.704, 10.938, 18.578], [6.743, 9.619, 24.328], [0.97, 3.878, 14.316], [4.992, 9.575, 22.372], [6.738, 1.93, 24.377], [1.39, 9.554, 20.159], [10.028, 1.621, 18.142], [10.489, 3.175, 19.911], [7.806, 3.694, 11.998], [9.6, 8.31, 15.26], [6.819, 6.515, 18.07], [3.065, 2.483, 17.2], [4.109, 6.541, 15.008], [0.758, 7.871, 14.964], [8.093, 5.063, 14.824], [1.279, 1.508, 15.522], [10.323, 1.912, 13.427], [6.939, 10.222, 13.954], [8.416, 7.861, 19.136], [1.634, 3.26, 15.833], [7.156, 1.315, 16.848], [8.989, 6.994, 16.29], [5.253, 2.783, 18.708], [1.904, 9.582, 16.532], [3.15, 4.506, 15.76], [9.581, 9.601, 13.552]]}, "run_times": ["melt and quench of 2 cells with the learned potential PET-MAD, 64 runs (164 atoms): 2,013 to 4,847 s each on 4 vCPUs (AMD EPYC, Intel Xeon).", "r²SCAN relaxation, 128 runs (164 atoms): 104 to 1,006 s each on 16 vCPUs (AMD EPYC, Intel Xeon).", "HSE06 single point, 4 runs (164 atoms): 482 to 941 s each on 16 vCPUs (AMD EPYC, Intel Xeon)."]}